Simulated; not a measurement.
{"formula": "CaPdF4", "space_group": "I4/mcm", "property": "electronic permittivity and Born charges", "method": {"name": "HSE06 perturbation theory, with the ions held, on the structure from r²SCAN", "program": "dft", "known_error": "In our tests of HSE06 on 19 crystals without moments, the electronic permittivity was typically 2% from the measured one, and at worst 35% too low."}, "notes": ["The indices and the reflectance, at normal incidence, hold well below the gap and above the vibrations, and the polarisability is by Clausius and Mossotti's relation. A single permittivity is a mean over directions, and the single index and the reflectance follow from the mean electronic permittivity. The principal indices are listed lowest first, and the birefringence is their spread.", "Tensors have x along a and y in the plane of a and b, and a Born tensor is that of the atom at its site's listed position, with a row for each direction of the field.", "The structure's stability wasn't tested in HSE06.", "The remaining notes are on the crystal's structure and ground state.", "In our tests on compounds of Rh, Ir, Pd, Pt or Au with oxygen or a halogen, the gap in r²SCAN was typically 30 to 50% narrower than HSE06's, which may itself be too wide."], "caution": "Some of these results are doubtful; see the notes after them.", "values": {"electronic_permittivity": 2.54, "refractive_index": 1.59, "principal_refractive_indices": [1.575, 1.575, 1.634], "birefringence": 0.059, "reflectance_below_the_gap": 0.053, "electronic_polarisability_Å3_per_formula_unit": 6.53, "electronic_permittivity_tensor": [[2.48, 0, 0], [0, 2.48, 0], [0, 0, 2.67]], "born_charges_e": [{"site": "Ca", "mean": 2.55, "tensor": [[2.53, 0, 0], [0, 2.53, 0], [0, 0, 2.6]]}, {"site": "Pd", "mean": 1.92, "tensor": [[1.65, 0.7, 0], [0.7, 1.65, 0], [0, 0, 2.45]]}, {"site": "F", "mean": -1.12, "tensor": [[-1.05, -0.14, -0.39], [-0.14, -1.05, -0.39], [-0.37, -0.37, -1.26]]}]}, "structure": {"cell": {"a": 5.529, "c": 10.53}, "sites": [["Ca", "4a", 0, 0, 0.25], ["Pd", "4d", 0, 0.5, 0], ["F", "16l", 0.1766, 0.6766, 0.136]], "relaxed_in": "r²SCAN", "starting_structure": "a calculated one from the Materials Project"}, "ground_state": {"method": "r²SCAN", "program": "dft", "energy_above_hull_meV_per_atom": 8, "magnetic_order": "none"}, "notes_on_the_results": {"notes": ["Where the gap without exact exchange is narrow or closed, as it is here, HSE06's electronic permittivity can be far off.", "The remaining notes are on the crystal's structure and ground state.", "Learned potentials relaxed some other structures of this formula and put them higher, and DFT didn't calculate them, so one may still be lower."]}, "run_times": {"this_property": ["HSE06 single point (12 atoms, 75 k-points): 15 s on 16 vCPUs (AMD EPYC).", "HSE06 DFPT permittivity and Born charges with their ground state (12 atoms, 75 k-points): 3.4 min on 16 vCPUs (AMD EPYC).", "Together these used 58 vCPU-minutes."]}}